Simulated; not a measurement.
{"formula": "CaNi2Ga2", "space_group": "I4/mmm", "property": "magnetic ground state among collinear orders", "method": {"name": "r²SCAN", "program": "dft", "known_error": "On metals of V to Ni other than oxides and halides in our tests, it told rightly whether a magnet has a net moment or is an antiferromagnet in 82 of 96, made strong magnets' net moments 14% too large on average, and gave moments to 13 of 22 that have no magnetic order. Its competing phases and elements may have used any of our builds. Put on one zero, their energies agreed within 0.13 meV per atom in nine of ten, but about one magnetic run in fifty ended in another state."}, "notes": ["The moments are spins alone, and a site's is that within a sphere whose radius is about 0.4 of its atom's shortest bond.", "Plain r²SCAN's moments in the antiferromagnetic metals that we tested were about right where the measured ones are large, but 1 to 2 μB too high where those are about 2 μB or less. Plain r²SCAN also gives moments, small or large, to many metals that have no magnetic order."], "caution": "Some of these results are doubtful; see the notes after them.", "values": {"magnetic_order": "antiferromagnetic", "kind_of_order_is_decided_in_this_method": false, "net_moment_μB_per_formula_unit": 0.0, "site_moments_μB": {"Ni": [0.22, -0.22]}, "list_of_orders": [{"order": "the ground state's order (spins opposed in all of the Ni–Ni pairs at 5.15 Å)", "energy_meV_per_magnetic_atom": -0.4}, {"order": "parallel spins", "energy_meV_per_magnetic_atom": 0}, {"order": "no moments", "energy_meV_per_magnetic_atom": 4.9}]}, "structure": {"cell": {"a": 3.997, "c": 10.356}, "sites": [["Ca", "2a", 0, 0, 0], ["Ni", "4d", 0, 0.5, 0.25], ["Ga", "4e", 0, 0, 0.3709]], "relaxed_in": "r²SCAN", "starting_structure": "a calculated one from the Alexandria database"}, "ground_state": {"method": "r²SCAN", "program": "dft", "energy_above_hull_meV_per_atom": 52}, "notes_on_the_results": {"notes": ["By their coarse meshes of k-points, the list's energies can be several meV off.", "The magnetic order is undecided, since the lowest states are too close to rank with confidence. One of them has a net moment of 0.4 μB per formula unit, and the values are for another. Spins are parallel out to 4.00 Å, and opposed in all of the Ni–Ni pairs at 5.18 Å and in none at 5.65 Å. The spins form alternating (001) layers, 5.2 Å apart. DFT often gives a metal weak moments that the real one lacks, so this one's may not be real.", "This is the lowest state found from nine collinear starts. The list's distances and energies, per Ni, are from rougher runs with fewer k-points, on the structure relaxed from parallel spins. With the two compared states relaxed and with the full k-points, this state lies 1.1 meV per Ni below parallel spins."]}}